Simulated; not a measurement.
{"formula": "SrAu2F8", "space_group": "I-4", "property": "effective masses", "method": {"name": "r²SCAN without spin–orbit coupling or phonons, as the bare bands' conductivity masses, averaged over each edge's carriers at 300 K", "program": "The DFT code and BoltzTraP2 26.3.1"}, "notes": ["A carrier's mass is the harmonic mean over directions.", "The distance to the next band is the least at one k-point, among the states within 0.1 eV of the edge.", "A density-of-states mass gives the effective density of states at 300 K, and can lie under the conductivity mass where a band isn't parabolic.", "Spin–orbit coupling on its heavy atoms can change the masses markedly.", "Coordinates of k are in the reciprocal axes of the conventional cell.", "The remaining notes are on the crystal's structure and ground state.", "In our tests on compounds of Rh, Ir, Pd, Pt or Au with oxygen or a halogen, the gap in r²SCAN was typically 30 to 50% narrower than HSE06's, which may itself be too wide.", "With spin–orbit coupling a gap in r²SCAN is usually too narrow, so it needn't be nearer the real one than the gap without."], "caution": "Some of these results are doubtful; see the notes after them.", "structure": {"cell": {"a": 9.549, "c": 7.326}, "sites": [["Sr", "2a", 0, 0, 0], ["Sr", "2c", 0, 0.5, 0.25], ["Au", "8g", 0.1651, 0.225, 0.6226], ["F", "8g", 0.0142, 0.8347, 0.7173], ["F", "8g", 0.0509, 0.7604, 0.2828], ["F", "8g", 0.1005, 0.5904, 0.9618], ["F", "8g", 0.1532, 0.2247, 0.0252]], "relaxed_in": "r²SCAN", "starting_structure": "a calculated one from the Open Quantum Materials Database"}, "values": {"electron_mass_mₑ": 15, "electron_masses_by_direction_mₑ": {"in the ab plane": 12, "along c": 35}, "electron_density_of_states_mass_mₑ": 13, "effective_density_of_conduction_states_at_300_K_per_cm3": 1.1e+21, "conduction_bottom_at": "zone-boundary point k = (0.5, 0.5, 0)", "distance_to_the_next_conduction_band_eV": 0.01, "hole_mass_mₑ": 29, "hole_masses_by_direction_mₑ": {"in the ab plane": 28, "along c": 33}, "hole_density_of_states_mass_mₑ": 21, "effective_density_of_valence_states_at_300_K_per_cm3": 2.3e+21, "valence_top_at": "zone-boundary point k = (0.5, 0.5, 0)", "distance_to_the_next_valence_band_eV": 0.0}, "ground_state": {"method": "r²SCAN", "program": "dft", "energy_above_hull_meV_per_atom": 0, "magnetic_order": "none"}, "notes_on_the_results": {"notes": ["The remaining notes are on the crystal's structure and ground state.", "Learned potentials relaxed some other structures of this formula and put them higher, and DFT didn't calculate them, so one may still be lower."], "on_the_method": {"known_error": "We have no test on bands as narrow as its electrons' and holes', whose masses depend strongly on the functional, and whose real carriers often hop as small polarons."}}, "run_times": {"this_property": ["r²SCAN single point with band energies, 4 runs (22 atoms, 32 k-points): from 11 s (bands at 31 k-points) to 66 s (bands at 320 k-points) on 16 vCPUs (AMD EPYC), summing to 3.0 min.", "r²SCAN single point with band energies (22 atoms, 32 k-points, bands at 14 k-points): 19 s on 4 vCPUs (AMD EPYC).", "BoltzTraP2, band interpolation and Boltzmann transport (22 atoms, 16 bands, 177 irreducible k-points): 8 s on 4 vCPUs (AMD EPYC).", "Together these used 49 vCPU-minutes."]}}